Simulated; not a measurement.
{"formula": "Co21Ge2B6", "space_group": "Fm-3m", "property": "vacancy", "of": {"defect": "B vacancy", "charge": 0}, "method": {"name": "r²SCAN supercell, relaxed in a fixed cell", "program": "dft", "known_error": "In 25 pure metals the vacancy's energy was 0.3 eV from the measured one on average and up to 1.1 eV off; no alloy or metallic compound was checked, and of magnetic compounds only two oxides, whose O vacancies were 0.3 and 0.9 eV too high."}, "notes": ["It is in a ferromagnetic supercell of 116 atoms that repeats every 10.4 Å.", "In the compound the chemical potential of B is at most its element's, and wherever it is lower, the vacancy costs less by as much.", "The remaining notes are on the crystal's structure and ground state.", "r²SCAN puts the magnetic metals Cr, Fe and Co too low in energy beside many of their compounds, so one that has been made can seem unstable, most of all where that element is among its competing phases.", "r²SCAN can give a metal moments that are too large, or that the real one lacks, and can choose the wrong order."], "values": {"formation_energy_with_its_atom_put_in_its_element_eV": 1.71, "the_same_with_no_atom_moved_eV": 1.98, "element_as": "α-rhombohedral B (space group R-3m)", "change_of_net_moment_muB": 3.2}, "structure": {"cell": {"a": 10.384}, "sites": [["Co", "4a", 0, 0, 0], ["Co", "32f", 0.3802, 0.3802, 0.3802], ["Co", "48h", 0, 0.1698, 0.1698], ["Ge", "8c", 0.25, 0.25, 0.25], ["B", "24e", 0.2788, 0, 0]], "relaxed_in": "r²SCAN", "starting_structure": "a calculated one from the Materials Project"}, "ground_state": {"method": "r²SCAN", "program": "dft", "energy_above_hull_meV_per_atom": 27, "magnetic_order": "ferromagnetic"}, "notes_on_the_results": {"notes": ["Relaxing moves the nearest atoms: 8 Co by 0.06 Å inwards on average.", "A learned potential (PET-OMat) gave DFT its first guess, and found no other low minimum by pushing the atoms around this vacancy."]}, "run_times": {"this_property": ["Choice of a supercell: 2 s on 16 vCPUs (AMD EPYC).", "The learned potential PET-OMat, relaxations of a supercell with a vacancy (115 atoms, 1 defect position): 67 s on 16 vCPUs (AMD EPYC).", "r²SCAN relaxation in a fixed cell (115 atoms, 3×3×3 k-mesh, spin-polarised, 5 steps): 6.2 min on 16 vCPUs (AMD EPYC).", "r²SCAN single point, 2 runs (spin-polarised): 28 s (29 atoms, 8×8×8 k-mesh) and 4.7 min (115 atoms, 3×3×3 k-mesh) on 16 vCPUs (AMD EPYC).", "r²SCAN single point (29 atoms, 108 k-points, spin-polarised): 38 s on 4 vCPUs (AMD EPYC).", "r²SCAN single point (115 atoms, 128 k-points, spin-polarised): 9.4 min on 16 vCPUs (AMD EPYC).", "r²SCAN relaxation in a fixed cell (116 atoms, 3×3×3 k-mesh, spin-polarised, 5 steps): 3.5 min on 16 vCPUs (AMD EPYC).", "Together these used 6.8 vCPU-hours.", "Its runs, timed or not, include those on the perfect crystal, but not any shared ones behind its element's energy."]}}